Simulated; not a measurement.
{"formula": "Ba2BiSbS5", "space_group": "Cmc2_1", "property": "refractive index and optical absorption", "method": {"name": "r²SCAN+rVV10 by independent particles, moved to HSE06's gap, without excitons, local fields, phonons or spin–orbit coupling", "program": "dft", "known_error": "In our tests on 54 crystals with direct gaps over 1.2 eV, it missed the refractive index measured below the gap by 3% on average, while Abbe numbers were about a quarter too high, and absorption near the edge was often only half the measured."}, "notes": ["If p, d or f levels of Bi and Sb form a band edge, spin–orbit coupling mixes them, which can brighten a weak or forbidden transition, though not one that parity forbids, and can shrink the spread between polarisations.", "The onsets share the error of HSE06's gap. In our tests on 56 compounds of Tl, Pb or Bi, HSE06 without spin–orbit coupling missed the measured gap by 0.5 eV on average, and was usually too wide.", "Coordinates of k are in the reciprocal axes of the conventional cell.", "The remaining notes are on the crystal's structure and ground state.", "Without spin–orbit coupling, the gap in r²SCAN+rVV10 of a compound of Pb, Bi or Po can be far wider than the real one, as it is in PbTe and Bi₂Te₃.", "With spin–orbit coupling a gap in r²SCAN+rVV10 is usually too narrow, so it needn't be nearer the real one than the gap without."], "caution": "Some of these results are doubtful; see the notes after them.", "values": {"refractive_index_at_long_wavelengths": 2.92, "electronic_permittivity": 8.54, "refractive_index_at_589_nm": 3.76, "refractive_index_at_589_nm_by_polarisation": {"along a": 3.96, "along b": 3.77, "along c": 3.55}, "birefringence_at_long_wavelengths": 0.144, "birefringence_at_589_nm": 0.415, "abbe_number": null, "onset_of_direct_absorption_at_1_per_μm_eV": 1.73, "onset_above_band_gap_eV": 1.08, "onset_of_direct_absorption_at_10_per_μm_eV": 2.1, "direct_absorption_at_589_nm_per_μm": 10, "efficiency_of_an_ideal_solar_cell_0.5_μm_thick_by_direct_absorption_percent": 7.1}, "structure": {"cell": {"a": 4.315, "b": 18.139, "c": 12.828}, "sites": [["Ba", "4a", 0, 0.1047, 0], ["Ba", "4a", 0, 0.1341, 0.3746], ["Bi", "4a", 0, 0.2177, 0.6565], ["Sb", "4a", 0, 0.4589, 0.226], ["S", "4a", 0, 0.0631, 0.6121], ["S", "4a", 0, 0.2763, 0.0161], ["S", "4a", 0, 0.329, 0.3052], ["S", "4a", 0, 0.3643, 0.6854], ["S", "4a", 0, 0.4931, 0.9147]], "relaxed_in": "r²SCAN+rVV10", "starting_structure": "a calculated one from the Alexandria database"}, "ground_state": {"method": "r²SCAN+rVV10", "program": "dft", "energy_above_hull_meV_per_atom": 75, "magnetic_order": "none"}, "notes_on_the_results": {"notes": ["Every transition is moved up by 0.34 eV, which makes the least direct gap 1.34 eV, as in HSE06. The band gap in HSE06 is 0.65 eV, and without phonons nothing is absorbed between the two.", "The transition across r²SCAN+rVV10's least direct gap, at a point near k = (0.46, 0.03, 0), is forbidden or nearly so: its Kane energy 2|p|²/m is under 0.01 eV. The first transition at that point whose mean Kane energy is 1 eV or more lies 2.18 eV higher.", "Direct absorption that is under 1 per μm, but can still matter in a thick piece, begins at the least direct gap of 1.34 eV.", "Some polarisation reaches 1 per μm at 1.65 eV, and at 1.88 eV all of them do, a spread of 0.24 eV. By axis, it is first reached at 1.88 eV along a, 1.65 eV along b and 1.86 eV along c.", "Up to 8 eV, the mean ε₂, smoothed, has peaks of 6.5 at 2.4 eV, 11 at 3.8 eV and 6.8 at 6.7 eV.", "Light of 589 nm lies above the direct gap, so the index there is the real part of a complex one, which we haven't tested and which can change fast with the wavelength. The mean index doesn't rise from 656 nm to 486, where it is 3.50 and 3.20, so it has no Abbe number.", "Sunlight (AM1.5G) offers 61.1 mA/cm² above the band gap of 0.65 eV, of which a film 500 nm thick on a mirror, with no reflection at its front, absorbs 22.2 by direct transitions. With only the radiative loss of a perfect absorber with that gap, a film's efficiency would be 7.1%. With so indirect a gap a real film also absorbs with a phonon's help, as silicon does, and could be far more efficient.", "Spin–orbit coupling, which is left out, narrows the least direct gap by 0.15 eV, and may move the onsets by as much. A solar cell's efficiency could be far from this one."]}, "run_times": {"this_property": ["HSE06 single point with band energies (18 atoms, 60 k-points, bands at 4 k-points): 66 s on 32 vCPUs (AMD EPYC).", "r²SCAN+rVV10 single point with independent-particle optics, 2 runs (18 atoms, 80 k-points): 33 s (1 k-point for the optics, 48 empty bands) and 7.8 min (110 empty bands) on 16 vCPUs (AMD EPYC).", "Together these used 2.8 vCPU-hours."]}}